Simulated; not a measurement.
{"step": "CCCHCHCC* → CHCHCC* + C2*", "face": "Mo(111)", "about": "Part of a network of reactions for the thermal atomic layer deposition of Mo on itself. The slab was cut from the crystal at rev-vdW-DF2's lattice (a = 3.149 Å), and is 9.7 Å thick, with its lowest 50% of atoms held. In rev-vdW-DF2 its surface energy is 8% above that of the lowest face that was tried, (110). In rev-vdW-DF2's tests of this slab with Cl, CO and an adatom, a finer k-mesh than the energies' moved an energy of adsorption by up to 0.03 eV (1.5%), a wider cell (where the site was the same) by 0.010 eV (0.6%), and more held layers by 0.06 eV (3.7%), where the percentages are of those energies' mean size.", "method": "Plane-wave PAW DFT in our DFT code. rev-vdW-DF2 made the structures and vibrations, from starts that learned potentials proposed, and r²SCAN+rVV10, optB88-vdW and RPBE are single points on those structures. optB88-vdW is close kin to rev-vdW-DF2, so their agreement shows little, and RPBE has no dispersion, so it binds large fragments too weakly. A star marks what is adsorbed. Each fragment is alone in its cell on a clean face, where a film that grows is crowded and rough. Energies are electronic, with no zero-point energy unless they say so. The slab is Mo84, with its lowest 42 atoms held, in a cell of 1.20 nm² by 27.5 Å, with a dipole correction. Its k-mesh is 2×2 shifted for structures and 3×3 shifted for energies, which are extrapolated from a Gaussian smearing of 0.2 eV. Each energy had a search for lower electronic states. rev-vdW-DF2's also tested for a magnet, and the other methods have spin only where it found one. Wavenumbers are with the slab held still, so by the reduced mass the stretch of a bond to one of its atoms is too low, by up to about half where that atom is much the lighter. Reactants and products are each at their lowest found, and apart, from runs that aren't among those timed here. Atoms count as bonded within 1.22 times the sum of their covalent radii plus 0.1 Å, and hollows of different stacking aren't told apart.", "search": "The learned potential PET-MAD began 18 scans and 40 guesses with the bonds half made, and refined the lowest, which it also tried at 24 other places. Another learned potential climbed from 32 copies of the lowest tops. DFT tried 2 of the lowest paths, and a lower one may exist. Moves between sites and conformers are taken to be faster than the step. One calculator jumped between all these structures, which is the likely cause of any warning on its trajectory's energy.", "known_errors": ["Against 15 barriers of small molecules on Ru, Rh, Ir and NiAl, derived from measurements (three are those of functionals that match molecular beams, one of them RPBE), the mean absolute error was 0.41 eV (46% of the mean size) in rev-vdW-DF2, 0.50 (55%) in r²SCAN+rVV10, 0.35 (39%) in optB88-vdW and 0.16 (18%) in RPBE. On average rev-vdW-DF2 put the 7 from the gas 0.56 eV (77%) too low, the 5 splittings on the surface 0.29 eV (31%) too low and the 3 recombinations 0.28 eV (22%) too high. In rev-vdW-DF2, 29 differences between them of over 0.2 eV (0.87 on average) were 58% off, and 86% had the right sign. So rev-vdW-DF2 missed our pass mark (0.2 eV and 25%, with differences under 50% off and 85% right in sign). RPBE met it. Trends between faces are barely tested. No measured case had a halogen, a precursor or a large ligand, or was on Mo or a silicide.", "A random 162 steps were searched again on PET-MAD alone, about three times as hard and from another seed. In rev-vdW-DF2 its top was over 0.1 eV lower (about 14% of a typical barrier) in 24, and that much higher in 11. Only 10 of the lower ones were converged saddles that lead to the products, and those were at most 0.5 eV lower.", "As a test of the program alone, VASP made r²SCAN+rVV10 single points on the same structures for 1099 steps of smaller fragments without spin. Its barriers differed from our DFT code's by a mean 0.004 eV (0.6% of their mean size), and by at most 0.03."], "outcome": "The top is a saddle that was converged on DFT's forces, with a negative curvature along its mode. DFT relaxations from its two sides gave the structures before and after it. Those could stop at 0.05 eV/Å, so either may be a shelf and no true minimum.", "top_above_the_reactants_eV": {"rev-vdW-DF2": 1.27, "r²SCAN+rVV10": 1.25, "optB88-vdW": 1.31, "RPBE": 1.34, "range": "0.09 eV, 7% of their mean size (0.06 eV without RPBE)"}, "reaction_energy_eV": {"rev-vdW-DF2": -0.01, "r²SCAN+rVV10": -0.14, "optB88-vdW": 0.0, "RPBE": -0.04, "range": "0.14 eV, of values near zero (0.14 eV without RPBE)", "signs": "too near zero to tell"}, "rates": {"about": "By transition-state theory, at kT/h over the highest in free energy of the top and the two sides, with no tunnelling, diffusion or count of equivalent paths. Where two fragments meet, a constant is per site, and is to be multiplied by both coverages. The adsorbate's atoms vibrate harmonically on a rigid slab, with imaginary modes and those under 50 cm⁻¹ raised to that, which understates the entropy of what is loosely bound.", "°C": [200, 300, 400], "forward": {"rev-vdW-DF2_zero_point_change_to_the_top_eV": -0.07, "rev-vdW-DF2_prefactor_over_the_top_at_300_°C_per_s": "9.2e+12", "log10_rate_constant_per_s": {"rev-vdW-DF2": [0.2, 2.4, 4.1], "r²SCAN+rVV10": [0.3, 2.6, 4.2], "optB88-vdW": [-0.3, 2.0, 3.7], "RPBE": [-0.6, 1.8, 3.5], "range": [0.9, 0.8, 0.7], "range_without_RPBE": [0.6, 0.6, 0.5]}}, "backward": {"rev-vdW-DF2_zero_point_change_to_the_top_eV": 0.0, "rev-vdW-DF2_prefactor_over_the_top_at_300_°C_per_s": "5.0e+12", "log10_rate_constant_per_s": {"rev-vdW-DF2": [-0.9, 1.5, 3.1], "r²SCAN+rVV10": [-2.1, 0.5, 2.3], "optB88-vdW": [-1.2, 1.2, 2.9], "RPBE": [-2.0, 0.6, 2.4], "range": [1.2, 1.0, 0.8], "range_without_RPBE": [1.2, 1.0, 0.8]}}}, "in_rev-vdW-DF2": {"apart": {"CCCHCHCC*": "C to 4 Mo (×4); C to 1 Mo (×2)", "C2*": "C to 4 Mo (×2)", "CHCHCC*": "C to 4 Mo (×2); C to 1 Mo; C to 3 Mo"}, "along_the_path": {"before": {"eV_against_the_top_on_the_structures_mesh": -1.27, "parting_C2–C3_Å": 1.46, "bonded": "C to 4 Mo (×4); C to 1 Mo (×2)"}, "top": {"eV_against_the_top_on_the_structures_mesh": 0.0, "parting_C2–C3_Å": 1.68, "bonded": "C to 4 Mo (×3); C to 3 Mo; C to 2 Mo; C to 1 Mo"}, "after": {"eV_against_the_top_on_the_structures_mesh": -0.82, "parting_C2–C3_Å": 2.58, "bonded": "C to 4 Mo (×4); C to 3 Mo; C to 1 Mo"}}, "at_the_top": {"bonds_to_the_slab_Å": {"C1–Mo(s)": [2.12, 2.17, 2.22, 2.26], "C2–Mo(s)": [2.12, 2.25, 2.68], "C3–Mo(s)": [2.31, 2.37], "C5–Mo(s)": [2.21], "C7–Mo(s)": [2.24, 2.3, 2.35, 2.66], "C8–Mo(s)": [2.14, 2.2, 2.26, 2.3]}, "own_bonds_Å": {"C1–C2": 1.41, "C2–C3": 1.68, "C3–H4": 1.1, "C3–C5": 1.5, "C5–H6": 1.1, "C5–C7": 1.45, "C7–C8": 1.41}, "bader_charge_e": -3.28, "bader_charges_e": {"C1": -0.89, "C2": -0.57, "C3": -0.36, "H4": 0.05, "C5": -0.18, "H6": 0.04, "C7": -0.53, "C8": -0.84}, "work_function_eV": {"clean": 4.27, "with_it": 4.19}, "d_band_centre_of_the_bonded_atoms_when_clean_eV": -0.17, "largest_move_of_a_slab_atom_Å": 0.17, "wavenumbers_cm-1": "250i 247 272 302 352 357 379 392 409 434 466 521 562 619 738 829 937 984 1114 1202 1212 1334 2946 2976", "structure_Å": "C1 0.00 0.00 0.50; C2 1.38 -0.18 0.67; C3 1.70 -1.66 1.40; H4 1.13 -1.56 2.34; C5 3.09 -2.16 1.66; H6 3.53 -2.09 2.66; C7 3.49 -3.21 0.75; C8 4.61 -4.05 0.57; Mo(s) 0.96 -0.25 -1.54; Mo(s) -1.74 0.28 -0.68; Mo(s) 0.17 2.12 0.04; Mo(s) -0.66 -2.08 0.08; Mo(s) 3.37 -0.63 0.08; Mo(s) 1.70 -2.77 -0.63; Mo(s) 4.30 -3.08 -1.45; Mo(s) 2.66 -5.16 0.04; Mo(s) 5.18 -5.69 -0.68; Mo(s) 6.71 -3.60 0.07"}}, "run_times": ["a search for a fragment's poses with the learned potential PET-MAD (92 atoms): 785 s on 16 vCPUs (Intel Xeon).", "a search for a step's saddles with the learned potential PET-MAD (92 atoms): 636 s on 16 vCPUs (Intel Xeon).", "rev-vdW-DF2 search for a saddle and its ends in our DFT code, with the learned potential PET-MAD choosing the steps (92 atoms): 2,096 s on 16 vCPUs (Intel Xeon).", "rev-vdW-DF2 relaxation of a slab in our DFT code (84 atoms): 71 s on 16 vCPUs (Intel Xeon).", "rev-vdW-DF2 single point on a slab in our DFT code, with a search for lower electronic states, 3 runs (84 to 92 atoms): 73 to 1,776 s each on 16 vCPUs (AMD EPYC, Intel Xeon).", "r²SCAN+rVV10 single point on a slab in our DFT code, with a search for lower electronic states, 2 runs (84 to 92 atoms): 220 to 635 s each on 16 vCPUs (AMD EPYC, Intel Xeon).", "optB88-vdW single point on a slab in our DFT code, with a search for lower electronic states, 2 runs (84 to 92 atoms): 70 to 196 s each on 16 vCPUs (AMD EPYC, Intel Xeon).", "RPBE single point on a slab in our DFT code, with a search for lower electronic states, 2 runs (84 to 92 atoms): 80 to 102 s each on 16 vCPUs (AMD EPYC).", "searches for saddles and their ends with a learned potential, and not DFT (92 atoms): 19 s on one shared H100.", "rev-vdW-DF2 force constants of an adsorbate by finite differences in our DFT code, 2 runs (92 atoms): 553 to 2,039 s each on 16 vCPUs (AMD EPYC, Intel Xeon)."]}